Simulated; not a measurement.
{"formula": "CrMoO4", "space_group": "C2/c", "property": "relaxed structure and formation energy", "method": {"name": "r²SCAN+U (U = 1 eV on Cr and 2.7 eV on Mo)", "program": "dft", "known_error": "On oxides and halides with a U in our tests, it missed measured formation enthalpies by 0.03 eV per atom and volumes by 1% on average. Its competing phases and elements may have used any of our builds. Put on one zero, their energies agreed within 0.13 meV per atom in nine of ten, but about one magnetic run in fifty ended in another state."}, "notes": ["A learned potential took the relaxation's first steps, and DFT finished it. No distortion of lower symmetry was looked for, except any that an order of spins or orbitals brings, so the crystal may be unstable against one.", "The hull is built from a list of measured and predicted phases of these elements, in the same method. Most of those were relaxed by a learned potential and then loosely by DFT, which in a few left the potential's cell as it was.", "The energies of the metals with a U, and of O₂, F₂ and Cl₂, each have a shift that is fitted to measured formation enthalpies.", "A label such as O1 counts that element's sites, in the structure's order.", "The formation energy is relative to Cr's fitted energy, Mo's fitted energy and O₂'s fitted energy.", "In our tests on oxides, the gap in r²SCAN with a U missed measured ones by 0.5 eV on average, and was about as often too wide as too narrow.", "r²SCAN+U can choose the wrong magnetic order, or give one to a crystal that really has none."], "caution": "Some of these results are doubtful; see the notes after them.", "values": {"formation_energy_eV_per_atom": -1.948, "energy_above_hull_meV_per_atom": 211, "band_gap_eV": 0.95, "gap_is_direct": false, "least_direct_gap_eV": 1.13, "density_g_per_cm3": 4.88, "volume_Å3_per_atom": 12.02, "magnetic_order": "ferromagnetic", "kind_of_order_is_decided_in_this_method": true, "net_moment_μB_per_formula_unit": 4.0, "dimensions_of_bonding": 3, "is_polar": false, "nearest_neighbours_Å": {"Mo–O": 1.77, "Cr–O": 2.0}, "neighbours": {"Cr": "4 O (2 at 2.00 and 2 at 2.03 Å) [CrO₄ square]", "Mo": "6 O (2 at 1.77, 2 at 1.89 and 2 at 2.20 Å) [MoO₆ octahedron, uneven bonds, angles 73 to 110°]", "O1": "2 Mo at 1.89 and 2.20 Å and 1 Cr at 2.00 Å", "O2": "1 Mo at 1.77 Å and 1 Cr at 2.03 Å (Mo–O–Cr 126°)"}, "shortest_distances_of_other_pairs_Å": {"Mo–Mo": 3.29, "Cr–Mo": 3.38, "Cr–Cr": 3.88}, "lowest_mixture_of_other_formulas": [{"formula": "Cr2Mo3O12", "space_group": "Pbcn", "share_of_atoms": 0.472, "formation_energy_eV_per_atom": -2.062, "structure_is_from": "the Materials Project"}, {"formula": "Cr2O3", "space_group": "R-3c", "share_of_atoms": 0.278, "formation_energy_eV_per_atom": -2.375, "structure_is_from": "the Materials Project"}, {"formula": "MoO2", "space_group": "P4_2/mnm", "share_of_atoms": 0.25, "formation_energy_eV_per_atom": -2.052, "structure_is_from": "the Materials Project"}], "energy_above_that_mixture_meV_per_atom": 198}, "structure": {"cell": {"a": 10.797, "b": 6.127, "c": 4.75, "beta": 113.35}, "sites": [["Cr", "4c", 0.25, 0.25, 0], ["Mo", "4e", 0, 0.1855, 0.25], ["O", "8f", 0.1048, 0.0956, 0.6562], ["O", "8f", 0.1206, 0.3511, 0.1868]], "relaxed_in": "r²SCAN+U (U = 1 eV on Cr and 2.7 eV on Mo)", "before_relaxation": {"source": "a calculated one from the Open Quantum Materials Database", "space_group": "C2/c", "cell": {"a": 10.884, "b": 5.911, "c": 4.795, "beta": 113.04}, "sites": [["Cr", "4c", 0.25, 0.25, 0], ["Mo", "4e", 0, 0.1944, 0.25], ["O", "8f", 0.1034, 0.0972, 0.6528], ["O", "8f", 0.1227, 0.3682, 0.1937]]}}, "notes_on_the_results": {"notes": ["Through its 4 O, Cr shares corners with 6 Mo. Through its 6 O, Mo shares edges with 2 Mo, and corners with 6 Cr.", "The crystal lies 211 meV per atom above another structure of this formula, one from the Materials Project in space group Cmmm. That structure has a formation energy of −2.160 eV per atom and 10.6 Å³ per atom, and is listed with 6 atoms in its primitive cell. On its own mesh of k-points, that structure's gap is 0.2 eV in r²SCAN+U (a full calculation may find another magnetic order, and a gap that differs by about 1 eV).", "Occupations of the d shells' natural orbitals, out of 1 for each spin, with U = 1 eV on Cr and 2.7 eV on Mo: Cr, majority 0.98, 0.97, 0.96, 0.92, 0.25 and minority 0.18, 0.06 × 2, 0.04 × 2; Mo, majority 0.44, 0.43, 0.41, 0.40, 0.38 and minority 0.40 × 2, 0.35, 0.34, 0.33.", "The electrons with a U may settle in several states, and this is the lowest that a search found in this cell.", "The band gap is indirect, from the zone-boundary point k = (1, 0, 0) to a point near k = (0.5, 0, −0.21). Both edges of the gap belong to the majority spin. The least direct gap within one spin lies at a point near k = (0.76, 0.41, −0.22). Here k is in the reciprocal axes of the conventional cell."]}, "run_times": {"relaxation_and_ground_state": ["The learned potential PET-OMat, first guess at the structure, which DFT may not use (12 atoms): 8 s on 4 vCPUs (AMD EPYC).", "r²SCAN+U single point, 12 runs (spin-polarised): from 6 s (12 atoms, 32 k-points, light settings) to 31 s (24 atoms, 30 k-points, light settings) on 4 vCPUs (AMD EPYC), summing to 3.0 min.", "r²SCAN+U single point, 9 runs (spin-polarised): from 7 s (24 atoms, 32 k-points, light settings) to 66 s (24 atoms, 128 k-points) on 16 vCPUs, summing to 3.5 min.", "r²SCAN+U search for the lowest filling of the orbitals, 2 runs (12 atoms, 24 k-points, spin-polarised, light settings): 8 to 9 s each on 4 vCPUs (AMD EPYC).", "r²SCAN+U relaxation (12 atoms, 60 k-points, spin-polarised, 9 steps): 13 s on 16 vCPUs (AMD EPYC).", "r²SCAN+U single point with band energies, 3 runs (12 atoms, 256 k-points, spin-polarised): from 11 s (bands at 53 k-points) to 22 s (bands at 261 k-points) on 16 vCPUs (AMD EPYC), summing to 45 s.", "Together these used 86 vCPU-minutes."]}}